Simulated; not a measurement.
{"formula": "Ag2S", "space_group": "Cmcm", "property": "Seebeck coefficient against doping and temperature", "of": {"carriers": "holes"}, "method": {"name": "Boltzmann equation at a constant relaxation time, on r²SCAN's bands with spin–orbit coupling", "program": "The DFT code and BoltzTraP2 26.3.1", "known_error": "In our only tests with gaps over 1 eV in r²SCAN, on three oxides and TiCoSb, whose gaps reach 2.2 eV, it fell short of all 14 measured coefficients, typically by a third."}, "notes": ["BoltzTraP2 interpolated the bands from 514 k-points that symmetry leaves distinct, and misses further points near the edges by about 1 meV.", "Each mass is that of one parabolic band with as many holes and the same conductivity or Seebeck coefficient.", "The values without an axis are for grains of all orientations side by side.", "While one sign of carrier conducts, the coefficient depends on how the relaxation time changes with energy, and not on its length. The second set of values has scattering in proportion to the density of states, which in doped crystals missed measurements by more, nearly always falling short, and sometimes had the wrong sign.", "Doping only moves the Fermi level in the static crystal's bands, which is crude at 10²¹ per cm³. Phonon drag and polarons are left out, and whether the crystal can be so doped or so heated isn't calculated.", "The remaining notes are on the crystal's structure and ground state.", "r²SCAN puts Cu's and Ag's filled d levels too high, so such a compound's gap is typically 0.6 to 1.1 eV too narrow, and can close."], "caution": "Some of these results are doubtful; see the notes after them.", "structure": {"cell": {"a": 4.761, "b": 6.962, "c": 7.379}, "sites": [["Ag", "4a", 0, 0, 0], ["Ag", "4c", 0, 0.3869, 0.25], ["S", "4c", 0, 0.775, 0.25]], "relaxed_in": "r²SCAN", "starting_structure": "a calculated one from the Materials Project"}, "values": {"net_doping_per_cm3": [1e+18, 1e+19, 1e+20, 1e+21], "seebeck_coefficient_microvolt_per_K": {"300 K": [622, 424, 231, 83], "600 K": [718, 519, 323, 147], "900 K": [772, 575, 378, 191]}, "seebeck_coefficient_with_scattering_by_density_of_states_microvolt_per_K": {"300 K": [575, 377, 185, 25], "600 K": [656, 457, 261, 84], "900 K": [693, 512, 315, 130]}, "seebeck_coefficient_by_axis_microvolt_per_K": {"a": {"300 K": [629, 431, 238, 95], "600 K": [732, 534, 338, 161], "900 K": [787, 591, 394, 206]}, "b": {"300 K": [620, 422, 229, 78], "600 K": [711, 513, 317, 139], "900 K": [763, 565, 368, 179]}, "c": {"300 K": [626, 429, 236, 91], "600 K": [733, 535, 339, 168], "900 K": [806, 610, 414, 232]}}, "conductivity_over_relaxation_time_1e18_per_ohm_m_s": {"300 K": [0.045, 0.45, 4.4, 37], "600 K": [0.037, 0.37, 3.6, 31], "900 K": [0.03, 0.3, 3.0, 27]}, "conductivity_over_relaxation_time_by_axis_1e18_per_ohm_m_s": {"a": {"300 K": [0.028, 0.28, 2.8, 25], "600 K": [0.025, 0.25, 2.5, 23], "900 K": [0.022, 0.22, 2.2, 20]}, "b": {"300 K": [0.097, 0.96, 9.4, 76], "600 K": [0.077, 0.76, 7.5, 63], "900 K": [0.06, 0.6, 5.9, 52]}, "c": {"300 K": [0.01, 0.1, 1.0, 8.9], "600 K": [0.0089, 0.089, 0.88, 8.0], "900 K": [0.0082, 0.082, 0.81, 7.8]}}, "undoped_seebeck_coefficient_microvolt_per_K": {"900 K": -328}, "undoped_seebeck_coefficient_with_scattering_by_density_of_states_microvolt_per_K": {"900 K": -795}, "undoped_seebeck_coefficient_by_axis_microvolt_per_K": {"a": {"900 K": -590}, "b": {"900 K": 195}, "c": {"900 K": -645}}, "undoped_conductivity_over_relaxation_time_1e18_per_ohm_m_s": {"900 K": 0.0016}, "undoped_conductivity_over_relaxation_time_by_axis_1e18_per_ohm_m_s": {"a": {"900 K": 0.0022}, "b": {"900 K": 0.0017}, "c": {"900 K": 0.00091}}, "undoped_carriers_of_each_sign_per_cm3": {"900 K": 1.5e+16}, "fermi_level_below_the_valence_band_top_eV": {"300 K": [-0.13, -0.07, 0.0, 0.11], "600 K": [-0.31, -0.19, -0.07, 0.08], "900 K": [-0.52, -0.34, -0.16, 0.04]}, "conductivity_mass_in_electron_masses": {"300 K": [0.63, 0.63, 0.64, 0.77], "600 K": [0.77, 0.77, 0.78, 0.9], "900 K": [0.94, 0.94, 0.95, 1.1]}, "seebeck_mass_in_electron_masses": {"300 K": [2.7, 2.7, 2.7, 2.9], "600 K": [2.8, 2.8, 2.8, 3.0], "900 K": [2.9, 2.9, 2.9, 3.0]}, "highest_power_factor_over_relaxation_time_1e10_W_per_m_K2_s": {"300 K": 28, "600 K": 67, "900 K": 98}, "doping_at_that_power_factor_per_cm3": {"300 K": 3e+20, "600 K": 9e+20, "900 K": 1e+21}, "seebeck_coefficient_at_that_power_factor_microvolt_per_K": {"300 K": 143, "600 K": 154, "900 K": 191}, "gap_of_these_bands_eV": 1.48}, "ground_state": {"method": "r²SCAN", "program": "dft", "energy_above_hull_meV_per_atom": 0, "magnetic_order": "none"}, "notes_on_the_results": {"notes": ["The bands have a gap of 1.48 eV, against a gap of 1.49 eV without spin–orbit coupling.", "Within 0.3 eV of their top, the valence bands have maxima at the zone-boundary point k = (0.5, 0.5, 0) (2 valleys), at Γ (one valley, 0.11 eV lower) and at a point near k = (0.09, 0.01, 0.5) (2 valleys, 0.15 eV lower). Here k is in the reciprocal axes of the conventional cell. Valleys with a barrier of under 15 meV between them count as one.", "At 900 K and light doping, the undoped crystal's own electrons and holes shrink the second set's values, which then hang on the gap.", "The undoped values hang on the gap, and the coefficient above all on the assumption that electrons and holes have the same relaxation time. At 900 K they hold only for a perfect crystal, since a real one's defects can outnumber so few carriers. At 900 K the coefficient can be tens of μV/K off, since the sums count no state over 18 kT from the Fermi level. At 300 and 600 K the gap is too wide for the sums to give them.", "The highest power factor is sought among the dopings of 10¹⁷ to 10²¹ per cm³ that give the coefficient the carriers' own sign, and leave the Fermi level within 0.5 eV of the gap. At 900 K it is still rising at one of those limits.", "The remaining notes are on the crystal's structure and ground state.", "The crystal's relaxation began in space group P2_1/c with 12 atoms in the primitive cell, and ended within 0.03 Å of the higher symmetry of space group Cmcm.", "Only estimates put some other structures of this formula higher, so one may still be lower. They rest partly on a stored DFT result in the DFT code's r²SCAN+rVV10, shifted by a fit to the scale of the DFT code's r²SCAN, and partly on a structure that a learned potential relaxed, and DFT didn't."]}, "run_times": {"this_property": ["r²SCAN+SOC single point with band energies, 3 runs (6 atoms, 96 k-points): from 12 s (bands at 75 k-points) to 20 s (bands at 255 k-points) on 16 vCPUs (AMD EPYC), summing to 50 s.", "BoltzTraP2, band interpolation and Boltzmann transport (6 atoms, 6 bands, 514 irreducible k-points): 7 s on 4 vCPUs (AMD EPYC).", "BoltzTraP2, band interpolation and search for valleys (6 atoms, 6 bands, 514 irreducible k-points): 5 s on 4 vCPUs (AMD EPYC).", "Together these used 14 vCPU-minutes."]}}